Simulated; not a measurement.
{"formula": "ZnNiCr4O8", "space_group": "Cm", "property": "effective masses", "method": {"name": "r²SCAN+U without spin–orbit coupling or phonons, as the bare bands' conductivity masses, averaged over each edge's carriers at 300 K", "program": "The DFT code and BoltzTraP2 26.3.1"}, "notes": ["A carrier's mass is the harmonic mean over directions.", "The distance to the next band is the least at one k-point, among the states within 0.1 eV of the edge.", "The moments are held in their order, which a real crystal may have lost at 300 K. Another order, even of nearly the same energy, can halve or double a heavy mass.", "Values are capped at 50 mₑ. A heavier mass is only rough, and the interpolation's noise can make it far too light.", "These masses can depend strongly on the U, and with the same U two codes differed by a quarter in one of our tests. Real carriers in such a crystal may hop as small polarons, which are left out.", "The remaining notes are on the crystal's structure and ground state.", "In our tests on oxides, the gap in r²SCAN with a U missed measured ones by 0.5 eV on average, and was about as often too wide as too narrow.", "r²SCAN+U can choose the wrong magnetic order, or give one to a crystal that really has none.", "With a U, an order of the d orbitals can distort a crystal far more than it really does."], "caution": "Some of these results are doubtful; see the notes after them.", "structure": {"cell": {"a": 10.109, "b": 5.887, "c": 5.904, "beta": 124.57}, "sites": [["Zn", "2a", 0, 0, 0], ["Ni", "2a", 0.2515, 0, 0.7594], ["Cr", "2a", 0.6249, 0, 0.3791], ["Cr", "2a", 0.6251, 0, 0.8763], ["Cr", "4b", 0.3739, 0.2506, 0.3767], ["O", "2a", 0.3844, 0, 0.6124], ["O", "2a", 0.3877, 0, 0.1665], ["O", "2a", 0.8634, 0, 0.1376], ["O", "2a", 0.8638, 0, 0.5939], ["O", "4b", 0.1123, 0.2701, 0.6133], ["O", "4b", 0.1343, 0.274, 0.1357]], "relaxed_in": "r²SCAN+U (U = 2.4 eV on Ni and 1 eV on Cr)", "starting_structure": "a calculated one from the Materials Project"}, "values": {"electron_mass_mₑ": 15, "electron_masses_by_direction_mₑ": {"at 2° from a": 7.7, "along b": 16, "at 2° from the normal to the ab plane": "over 50"}, "electron_density_of_states_mass_mₑ": 13, "effective_density_of_conduction_states_at_300_K_per_cm3": 1.1e+21, "distance_to_the_next_conduction_band_of_its_spin_eV": 0.02, "hole_mass_mₑ": 8.7, "hole_masses_by_direction_mₑ": {"at 5° from a": 5.6, "along b": 8.1, "at 5° from the normal to the ab plane": 22}, "hole_density_of_states_mass_mₑ": 6.4, "effective_density_of_valence_states_at_300_K_per_cm3": 4e+20, "distance_to_the_next_valence_band_of_its_spin_eV": 0.11}, "ground_state": {"method": "r²SCAN+U", "program": "dft", "energy_above_hull_meV_per_atom": 12, "magnetic_order": "antiferromagnetic", "kind_of_order_is_decided_in_this_method": false}, "notes_on_the_results": {"notes": ["Electrons: 7.71 mₑ at 2° from a, 16.3 along b and 80 at 2° from the normal to the ab plane, with a harmonic mean of 14.7. Their density-of-states mass, with all bands and valleys, is 12.7 mₑ. At the edge's own wavevector, the next band of its spin lies 0.16 eV higher. Among the states within 0.1 eV of the edge, that vertical distance falls to about 0.02 eV.", "The magnetic cell is twice as large as the crystal's primitive cell. That folds the bands, so the next band can be the same one, brought from another wavevector.", "The remaining notes are on the crystal's structure and ground state.", "The crystal's relaxation began in space group F-43m with 14 atoms in the primitive cell, and didn't keep that symmetry.", "The magnetic order is undecided, since the lowest states are too close to rank with confidence.", "The magnetic order is in doubt, since the runs that ranked the orders may have filled the orbitals differently."], "on_the_method": {"known_error": "We have no test on magnets or on bands as narrow as its electrons' and holes', whose masses depend strongly on the functional and the U, and whose real carriers often hop as small polarons."}}, "run_times": {"this_property": ["r²SCAN+U single point with band energies, 4 runs (28 atoms, 200 k-points, spin-polarised): from 63 s (bands at 57 k-points) to 4.0 min (bands at 320 k-points) on 16 vCPUs (AMD EPYC), summing to 11 min.", "BoltzTraP2, band interpolation and Boltzmann transport (28 atoms, 18 bands, 308 irreducible k-points): 12 s on 4 vCPUs (Intel Xeon).", "Together these used 3.0 vCPU-hours."]}}